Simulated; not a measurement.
{"defect": "N in place of O", "place": "6.9 Å from the electrode's outer plane at interface 1, in the amorphous SiO₂", "stack": "amorphous SiO₂ between Ru(0001) electrodes with 1.1 more O per nm²", "series": ["N in place of O, in a stack of amorphous SiO₂ between Ru(0001) electrodes with 1.1 more O per nm², by its depth"], "model": "The clean cell has 185 atoms and an area of 95 Å², with sides of 9.8 and 9.8 Å. It repeats the electrode and the oxide with no vacuum, so it's a shorted capacitor with two interfaces, whose outer planes of metal are 21.1 Å apart. The electrode is 5 atomic planes of hcp Ru(0001). It has r²SCAN's lattice. The oxide has 1 O atom beyond its formula for each interface. The learned potential PET-MAD melted the oxide and cooled it over 19 ps to its bulk's density, with springs that kept the electrode whole, the silica fully bonded and the layers from mixing. r²SCAN took the lowest of 2 such stacks, tried 14 local disturbances on it (none of the last round lowered it by over 0.06 eV), and relaxed its atoms and period. A later switch of two bonds lowered it by 0.7 eV, and is included. It is one model, and a real interface has many structures. A barrier comes from a straight line through the oxide's inner potentials, extended towards the metal, though in a glass they can bend. ", "method": "Plane-wave PAW DFT, with waves that fade out about a cutoff of 510 eV and end at 561, a shifted 2×2×1 k-mesh and 0.2 eV of Gaussian smearing, extrapolated to none. The meta-GGA r²SCAN and the screened hybrid HSE06 each relaxed all the atoms, and the meta-GGA LAK is a single point on r²SCAN's structures. Each functional's last run had a search for lower electronic states, and a free spin unless a note says otherwise. A hybrid gives the oxide the widest gap of these, and is the least suited to the metal. The learned potential PET-MAD relaxed 15 starts at this site. r²SCAN relaxed 3 of the resulting forms, and then the lowest with its ions moved as for a higher and a lower charge. HSE06 began from r²SCAN's lowest, from any near rival of another charge, and with those moves if a level lay near the Fermi level. Before r²SCAN's lowest form was chosen, another learned potential relaxed 64 distortions of the best so far, which gave no new form to try. The lattice is the clean stack's. Every formation energy includes r²SCAN's step to a 4×4×1 mesh, which is +0.01 eV. The oxide's band edges are its bulk's in the same functional, lined up by the potential at its inner atoms. A glass's lie in the tails of its bands. The cell is neutral, so any charge on the defect comes from the electrodes, whose Fermi level sets it. Every value is for this cell's 10.5 × 10¹³ defects per cm², with no correction to a lone defect. Inside the oxide that density favours smaller charges, lowers a positive defect's levels and raises a negative one's. No value has vibrations or temperature.", "known_errors": "Against 10 measured barriers for electrons, in stacks with stoichiometric interfaces, HSE06 was 1.34 eV off on average (42% of their size), mostly too low. That failed our check, as it did no better between like cases than predicting no change. Against 8 measured barriers for electrons, in stacks with oxidised interfaces, HSE06 was 0.80 eV off on average (25% of their size), mostly too low. That failed our check, as it did no better between like cases than predicting no change. A defect's shift of the barrier had the measured sign in 9 of 9 cases in HSE06, as a median over sites, though 7 of those medians were under 0.1 eV. No formation energy or size of a shift was checked. Where this model's barriers differ from a real gate's, a defect inside the oxide can take another charge there, and its energy differs by about its charge times that. In r²SCAN, doubling the cell's area (at one k-point) lowered the formation energies of charged defects inside the oxide by 0.07 to 0.21 eV in HfO₂ (four cases, averaging 3.5% of their mean size) and by 0.4 to 0.5 eV in SiO₂ (three, 23%). It moved two in amorphous Al₂O₃ by −0.1 and +0.7 eV, the second of which had rebuilt the small cell's glass, and two at an interface by up to 0.06 eV. A harder search, from other random starts, agreed within 0.02 eV in 22 of 23 sampled cases, and lowered one O vacancy in a glass by 1.4 eV (23%). Both used only PET-MAD. Further starts from another learned potential lowered 5 of 50 cases by over 0.1 eV, by a median of 0.4 eV (19%) and up to 4.8, and the method says whether this case had those. No search annealed, so a lower form can still be missed, above all in a glass.", "notes": ["With a free spin HSE06 makes a false magnet of this electrode (0.32 μB on its average atom), which its values here include.", "In HSE06 the spins of far atoms differ from the clean stack's, which adds noise to that energy.", "In HSE06, LAK and r²SCAN a level near it lies at the Fermi level and is partly filled, so its charge there isn't a whole one, and depends on the smearing and on this density of defects."], "conventions": "A formation energy exchanges atoms with N₂ molecules and O₂ molecules. Edges and peaks count from the Fermi level, and the near atoms' places from the defect, with z rising through the oxide from interface 1 to 2. The barrier runs from the Fermi level to the oxide's conduction edge, and HSE06's is for its own relaxed stack. The bands' shift fades towards a far electrode because the two are shorted. A peak is one in the density of Kohn–Sham states on the oxide's atoms near the defect, between −5 and +2.8 eV, and isn't a charge transition level. An orbital of both spins that lay wholly on those atoms would count as two states. The defect's charge state counts from the clean site, and is inferred from the count of electrons, the spin and the electrode's gain of Bader electrons, where those agree. Other charge states are given if they were found within 0.7 eV in r²SCAN, or 0.35 in HSE06. The electrode's gain is a tenth to four fifths of the charge, since the oxide's polarisation offsets part of it, and its outer layer can take part.", "the_site_in_the_clean_stack_in_r²SCAN": [{"atom": "O164", "bonds_angstrom": ["Si 1.60", "Si 1.63"], "bader_charge": -1.69}], "formation_energy_eV": {"HSE06": 5.22, "LAK": 4.93, "r²SCAN": 4.98}, "inferred_charge_state": {"HSE06": "not clear", "LAK": "not clear", "r²SCAN": "not clear"}, "other_charge_states_found_eV_higher": {"LAK": {"−1": 0.29}, "r²SCAN": {"−1": 0.17}}, "electron_barrier_of_the_clean_interface_eV": {"HSE06": 3.37, "LAK": 2.76, "r²SCAN": 3.07}, "agreement_of_the_functionals": {"formation_energy": "the same sign in all, with a spread of 0.29 eV, or 6% of its mean size"}, "relaxed_structure": {"HSE06": {"bonds_angstrom": {"N186": {"Si102": 1.63, "Si115": 1.63}}, "largest_move_of_a_host_atom_angstrom": {"within 5 Å": 0.18, "beyond": 0.1}, "near_atoms_angstrom": {"N186": [0.0, 0.0, 0.0], "Si102": [0.53, 0.34, 1.5], "Si115": [0.41, -0.62, -1.46], "O88": [-1.02, -0.59, -2.33], "O84": [2.19, 0.19, 1.58], "O160": [0.26, 1.89, 1.98], "O92": [1.17, -2.1, -1.39], "O109": [-0.17, -0.5, 2.75], "O172": [1.44, 0.28, -2.41], "O142": [1.03, 2.81, -0.66], "Si122": [-2.13, 0.58, -2.16], "O167": [-1.4, 2.01, -1.97], "O169": [-2.9, -1.39, 0.93], "Si157": [-0.49, 3.1, -1.24], "O86": [-3.22, 0.46, -0.97], "O94": [3.29, 1.09, -0.73], "Si134": [3.38, 1.02, 0.87]}}, "r²SCAN": {"bonds_angstrom": {"N186": {"Si102": 1.63, "Si115": 1.64}}, "largest_move_of_a_host_atom_angstrom": {"within 5 Å": 0.16, "beyond": 0.12}}}, "other_minima_without_the_electronic_search": {"HSE06": [{"eV_higher": 0.04, "bonded_to": "three Si"}], "r²SCAN": [{"eV_higher": 0.17, "bonded_to": "three Si"}]}, "electrons": {"HSE06": {"oxide_edges_nearest_the_defect_in_the_clean_stack_eV": {"valence": -4.13, "conduction": 3.34}, "those_edges_as_the_layer_of_defects_shifts_them_eV": {"valence": -2.78, "conduction": 4.69}, "peaks_that_it_adds_in_that_gap": [{"eV": -2.66, "state": "filled", "states_on_the_near_atoms": 1.2, "mostly_on": ["O160", "O109", "O84", "O169"]}, {"eV": -0.93, "state": "filled", "states_on_the_near_atoms": 2.9, "mostly_on": ["N186"]}, {"eV": -0.1, "state": "at the Fermi level", "states_on_the_near_atoms": 1.0, "mostly_on": ["N186"]}], "bader_electrons_gained_by_the_electrode": -0.45, "bader_charges": {"N186": -2.17, "Si102": 3.29, "Si115": 3.29}, "their_changes_from_the_clean_stack": {"Si102": -0.04, "Si115": -0.05}, "spin_on_the_near_atoms_muB": 0.23, "shift_of_the_oxide's_bands_eV_by_distance_from_that_interface": {"6 Å": 1.36, "10 Å": 1.31, "12 Å": 1.1, "15 Å": 0.68, "17 Å": 0.39}}, "LAK": {"oxide_edges_nearest_the_defect_in_the_clean_stack_eV": {"valence": -3.47, "conduction": 2.75}, "those_edges_as_the_layer_of_defects_shifts_them_eV": {"valence": -2.26, "conduction": 3.96}, "peaks_that_it_adds_in_that_gap": [{"eV": -2.12, "state": "filled", "states_on_the_near_atoms": 1.1, "mostly_on": ["O160", "O109", "O84", "O169"]}, {"eV": -0.63, "state": "filled", "states_on_the_near_atoms": 2.9, "mostly_on": ["N186"]}, {"eV": -0.07, "state": "at the Fermi level", "states_on_the_near_atoms": 1.0, "mostly_on": ["N186"]}], "bader_electrons_gained_by_the_electrode": -0.4, "bader_charges": {"N186": -2.17, "Si102": 3.35, "Si115": 3.35}, "their_changes_from_the_clean_stack": {"Si102": -0.03, "Si115": -0.04}, "spin_on_the_near_atoms_muB": 0.31, "shift_of_the_oxide's_bands_eV_by_distance_from_that_interface": {"6 Å": 1.22, "10 Å": 1.18, "12 Å": 0.93, "15 Å": 0.62, "17 Å": 0.32}}, "r²SCAN": {"oxide_edges_nearest_the_defect_in_the_clean_stack_eV": {"valence": -3.32, "conduction": 3.04}, "those_edges_as_the_layer_of_defects_shifts_them_eV": {"valence": -2.19, "conduction": 4.17}, "peaks_that_it_adds_in_that_gap": [{"eV": -0.68, "state": "filled", "states_on_the_near_atoms": 2.9, "mostly_on": ["N186"]}, {"eV": -0.06, "state": "at the Fermi level", "states_on_the_near_atoms": 1.0, "mostly_on": ["N186"]}], "bader_electrons_gained_by_the_electrode": -0.38, "bader_charges": {"N186": -2.12, "Si102": 3.31, "Si115": 3.31}, "their_changes_from_the_clean_stack": {"Si102": -0.04, "Si115": -0.04}, "spin_on_the_near_atoms_muB": 0.34, "shift_of_the_oxide's_bands_eV_by_distance_from_that_interface": {"6 Å": 1.14, "10 Å": 1.09, "12 Å": 0.86, "15 Å": 0.57, "17 Å": 0.3}}}, "run_times": ["search of the defect's forms with the learned potential PET-MAD (185 atoms): 160 s on 16 vCPUs (AMD EPYC).", "relaxation with r²SCAN, 6 runs (185 atoms): 163 to 1,496 s each on 16 vCPUs (AMD EPYC, AMD EPYC 9755, Intel Xeon, Intel Xeon 6975P-C).", "single point with r²SCAN, 4 runs (185 atoms): 195 to 1,278 s each on 16 vCPUs (AMD EPYC, AMD EPYC 9755, AMD EPYC 9R45).", "relaxations with a learned potential, and not DFT (185 atoms): 9 s on one shared H100.", "single point with r²SCAN (185 atoms): 26 s on one H100.", "single point with HSE06 (185 atoms): 1,002 s on one H200.", "relaxation with HSE06, 5 runs (185 atoms): 86 to 164 s each on one H100.", "single point with HSE06, 2 runs (185 atoms): 198 to 302 s each on one H100.", "single point with LAK, 3 runs (185 atoms): 747 to 2,343 s each on 16 vCPUs (AMD EPYC, AMD EPYC 9755, Intel Xeon 6975P-C)."]}